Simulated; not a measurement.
{"formula": "Ca3PdN", "space_group": "Pmma", "property": "electric field gradients and quadrupole couplings", "method": {"name": "r²SCAN", "program": "dft", "known_error": "In our tests on 74 crystals, none a known magnet or with a U, 83 quadrupole couplings lay typically 10% from the measured ones, but small ones can be far off, and in four salts with nearly degenerate d orbitals Fe's Mössbauer splittings were mostly 1.6 to 3 times too large."}, "notes": ["The gradients are for atoms at rest. Vzz is the tensor's principal value of largest size. A coupling is the size of eQVzz/h, for the isotope's tabulated quadrupole moment Q (Stone, IAEA, INDC(NDS)-0833, 2021). A site's number counts its element's sites in the structure's order.", "The gradients are those of the magnetic state, whose order, uneven filling of the orbitals or slight distortion can give a site a gradient or an asymmetry that the structure's symmetry forbids. Where it makes a site's atoms differ, the largest is given. An NQR line leaves out the hyperfine field of that order, which would split it."], "caution": "Some of these results are doubtful; see the notes after them.", "structure": {"cell": {"a": 4.808, "b": 4.782, "c": 9.517}, "sites": [["Ca", "2e", 0.25, 0, 0.1145], ["Ca", "2e", 0.25, 0, 0.6162], ["Ca", "2f", 0.25, 0.5, 0.3227], ["Pd", "2f", 0.25, 0.5, 0.9165], ["N", "2e", 0.25, 0, 0.3567]], "relaxed_in": "r²SCAN", "starting_structure": "a calculated one from the Alexandria database"}, "values": {"sites": {"Ca1": {"Vzz_1e21_V_per_m2": -4.84, "asymmetry": 0.44, "isotope": "43Ca", "quadrupole_coupling_size_MHz": 4.77, "highest_NQR_line_MHz": 1.0}, "Ca2": {"Vzz_1e21_V_per_m2": -7.78, "asymmetry": 0.88, "isotope": "43Ca", "quadrupole_coupling_size_MHz": 7.67, "highest_NQR_line_MHz": 1.51}, "Ca3": {"Vzz_1e21_V_per_m2": -8.94, "asymmetry": 0.08, "isotope": "43Ca", "quadrupole_coupling_size_MHz": 8.82, "highest_NQR_line_MHz": 1.89}, "Pd": {"Vzz_1e21_V_per_m2": null}, "N": {"Vzz_1e21_V_per_m2": 0.35, "asymmetry": 0.68, "Vzz_axis": "along b (towards a neighbouring Ca)", "isotope": "14N", "quadrupole_coupling_size_MHz": 0.175, "highest_NQR_line_MHz": 0.161}}}, "ground_state": {"method": "r²SCAN", "program": "dft", "energy_above_hull_meV_per_atom": 115, "magnetic_order": "ferromagnetic", "kind_of_order_is_decided_in_this_method": false}, "notes_on_the_results": {"notes": ["In 10²¹ V/m², Vzz comes out as +6.95 (asymmetry 0.46) at Pd. That isn't given as a value, since it's what is left of large parts that cancel, on which our codes have disagreed.", "By Löwdin's projections, N's p orbital along the axis of Vzz holds 1.45 electrons, and the two across it 1.45 each on average. These counts move charge from anions to cations, so they compare only between sites with like neighbours, and to about 0.03 electron. In our tests an imbalance of under 0.2 electron followed the gradient poorly.", "At Ca1, Ca2 and Ca3, a coarser mesh of k-points may change the gradient by up to a quarter, or by 0.04 × 10²¹ V/m² where it is small.", "Where the asymmetry is near 1, Vzz's sign and axis say little.", "The remaining notes are on the crystal's structure and ground state.", "The magnetic order is undecided, since no order with opposed spins was tried. DFT often gives a metal weak moments that the real one lacks, so this one's may not be real."]}, "run_times": {"this_property": ["r²SCAN single point with electric field gradients, 2 runs (10 atoms, spin-polarised): 54 s (900 k-points) and 2.2 min (1,728 k-points) on 16 vCPUs (Intel Xeon).", "r²SCAN single point (10 atoms, 450 k-points, spin-polarised): 50 s on 16 vCPUs (Intel Xeon).", "Together these used 62 vCPU-minutes."]}}